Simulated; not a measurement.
{"formula": "Fr2TlBiCl6", "space_group": "P2_1/c", "property": "relaxed structure and formation energy", "method": {"name": "r²SCAN+rVV10", "program": "dft", "known_error": "On compounds with a large volume per atom in our tests, it missed measured formation enthalpies by 0.06 eV per atom and volumes by 1.7% on average."}, "notes": ["The values with spin–orbit coupling rest on a further run, with no atom moved. All the others leave it out. In our tests on four compounds of Pb, formation energies lay 0.12 eV per atom below measured enthalpies on average without the coupling, and 0.03 below with it.", "The hull is built from a list of measured and predicted phases of these elements, in the same method. Most of those were relaxed by a learned potential and then loosely by DFT, which in a few left the potential's cell as it was.", "A label such as Cl1 counts that element's sites, in the structure's order.", "Nearly all the compounds of Fr from which the hull is built are copies of like elements' compounds, so a missing competing phase is likelier than usual.", "Francium has no stable isotope, so this crystal is radioactive.", "Without spin–orbit coupling, the gap in r²SCAN+rVV10 of a compound of Pb, Bi or Po can be far wider than the real one, as it is in PbTe and Bi₂Te₃.", "With spin–orbit coupling a gap in r²SCAN+rVV10 is usually too narrow, so it needn't be nearer the real one than the gap without."], "values": {"formation_energy_eV_per_atom": -1.705, "energy_above_hull_meV_per_atom": 12, "band_gap_eV": 2.61, "gap_is_direct": true, "least_direct_gap_eV": 2.61, "density_g_per_cm3": 4.94, "volume_Å3_per_atom": 36.06, "magnetic_order": "none", "formation_energy_with_spin_orbit_eV_per_atom": -1.643, "band_gap_with_spin_orbit_eV": 1.42, "least_direct_gap_with_spin_orbit_eV": 1.42, "dimensions_of_bonding": 3, "is_polar": false, "nearest_neighbours_Å": {"Bi–Cl": 2.71, "Tl–Cl": 3.05, "Fr–Cl": 3.56}, "neighbours": {"Fr": "9 Cl at 3.56 to 4.24 Å [1 more Cl at 4.53 Å]", "Tl": "6 Cl (4 at 3.05 and 2 at 3.06 Å) [TlCl₆ octahedron]", "Bi": "6 Cl at 2.71 Å [BiCl₆ octahedron]", "Cl1": "1 Bi at 2.71 Å, 1 Tl at 3.06 Å (Bi–Cl–Tl 154°) and 3 Fr (1 at 3.56, 1 at 3.82 and 1 at 3.88 Å)", "Cl2": "1 Bi at 2.71 Å, 1 Tl at 3.05 Å (Bi–Cl–Tl 156°) and 3 Fr (1 at 3.61, 1 at 3.78 and 1 at 3.93 Å)", "Cl3": "1 Bi at 2.71 Å, 1 Tl at 3.05 Å (Bi–Cl–Tl 163°) and 3 Fr (1 at 3.63, 1 at 3.65 and 1 at 4.24 Å)"}, "lowest_mixture_of_other_formulas": [{"formula": "Fr3Bi2Cl9", "space_group": "Pnma", "share_of_atoms": 0.467, "formation_energy_eV_per_atom": -1.778, "structure_is_by_analogy": true}, {"formula": "Fr3BiCl6", "space_group": "C2/c", "share_of_atoms": 0.333, "formation_energy_eV_per_atom": -1.934, "structure_is_by_analogy": true}, {"formula": "TlCl", "space_group": "Pm-3m", "share_of_atoms": 0.2, "formation_energy_eV_per_atom": -1.214, "structure_is_from": "the Materials Project"}], "energy_above_that_mixture_meV_per_atom": 12}, "structure": {"cell": {"a": 7.812, "b": 8.101, "c": 13.766, "beta": 124.13}, "sites": [["Fr", "4e", 0.2355, 0.0516, 0.7508], ["Tl", "2a", 0, 0, 0], ["Bi", "2d", 0.5, 0, 0.5], ["Cl", "4e", 0.1871, 0.1872, 0.4708], ["Cl", "4e", 0.287, 0.7211, 0.4737], ["Cl", "4e", 0.3189, 0.0028, 0.265]], "relaxed_in": "r²SCAN+rVV10", "before_relaxation": {"source": "a guess, made by putting other elements into another crystal's structure, with its cell estimated from like compounds, by learned potentials and a fit to DFT's volumes", "space_group": "P2_1/c", "cell": {"a": 7.986, "b": 8.287, "c": 13.968, "beta": 124.87}, "sites": [["Fr", "4e", 0.2333, 0.0546, 0.751], ["Tl", "2a", 0, 0, 0], ["Bi", "2d", 0.5, 0, 0.5], ["Cl", "4e", 0.1849, 0.1904, 0.4619], ["Cl", "4e", 0.2687, 0.7278, 0.4572], ["Cl", "4e", 0.3449, 0.0193, 0.267]]}}, "notes_on_the_results": {"notes": ["DFT reaches this structure both by itself and after a learned potential has taken the relaxation's first steps. No distortion of lower symmetry was looked for, except any that an order of spins or orbitals brings, so the crystal may be unstable against one.", "Through its 6 Cl, Tl shares corners with 6 Bi. Through its 6 Cl, Bi shares corners with 6 Tl. That count leaves out Fr.", "The formation energy is relative to bcc Fr (a calculated form, as the solid has never been made), hcp Tl, rhombohedral Bi and Cl₂ molecules.", "Another structure of this formula, one built by analogy with a form of Cs₂TlBiCl₆, in space group Fm-3m, lies 8 meV per atom above the crystal.", "No moments survive from a start with parallel spins.", "The band gap is direct, at Γ."]}, "run_times": {"relaxation_and_ground_state": ["The learned potential PET-MAD, first guess at the structure, which DFT may not use (20 atoms): 14 s on 4 vCPUs (Intel Xeon).", "r²SCAN+rVV10 single point, 2 runs (20 atoms, 18 k-points, spin-polarised): 32 to 70 s each on 16 vCPUs.", "r²SCAN+rVV10 single point (20 atoms, 8 k-points): 79 s on 4 vCPUs (Intel Xeon).", "r²SCAN+rVV10 relaxation, 4 runs (20 atoms): from 80 s (8 k-points, 6 steps) to 5.0 min (18 k-points, 13 steps) on 16 vCPUs (Intel Xeon), summing to 9.7 min.", "r²SCAN+rVV10 single point with band energies, 2 runs (20 atoms, 18 k-points): 26 s (bands at 11 k-points) and 30 s (bands at 46 k-points) on 16 vCPUs (Intel Xeon).", "r²SCAN+rVV10+SOC single point with band energies, 2 runs (20 atoms, 8 k-points): 2.9 min (bands at 12 k-points) and 23 min (with a search for the band edges over many further k-points) on 16 vCPUs (Intel Xeon).", "Together these used 10 vCPU-hours."]}}